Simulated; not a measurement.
{"formula": "GdCoB4", "space_group": "Pbam", "property": "magnetic ground state among collinear orders", "method": {"name": "r²SCAN", "program": "dft", "known_error": "On metals of V to Ni other than oxides and halides in our tests, it told rightly whether a magnet has a net moment or is an antiferromagnet in 82 of 96, made strong magnets' net moments 14% too large on average, and gave moments to 13 of 22 that have no magnetic order. Its competing phases and elements may have used one too. Put on one zero, their energies agreed within 0.13 meV per atom in nine of ten, but about one magnetic run in fifty ended in another state."}, "notes": ["The moments are spins alone, and a site's is that within a sphere whose radius is about 0.4 of its atom's shortest bond.", "A real form can lie above another if it is made at high pressure or temperature. DFT can also misrank two forms, as r²SCAN puts rutile above anatase, and hcp Co above bcc.", "r²SCAN puts the magnetic metals Cr, Fe and Co too low in energy beside many of their compounds, so one that has been made can seem unstable, most of all where that element is among its competing phases.", "r²SCAN can give a metal moments that are too large, or that the real one lacks, and can choose the wrong order."], "caution": "Some of these results are doubtful; see the notes after them.", "structure": {"cell": {"a": 5.917, "b": 11.464, "c": 3.423}, "sites": [["Gd", "4g", 0.126, 0.1507, 0], ["Co", "4g", 0.1318, 0.4122, 0], ["B", "4h", 0.023, 0.6897, 0.5], ["B", "4h", 0.1123, 0.5461, 0.5], ["B", "4h", 0.1397, 0.9673, 0.5], ["B", "4h", 0.2199, 0.8165, 0.5]], "relaxed_in": "r²SCAN", "starting_structure": "a calculated one from the Materials Project"}, "values": {"magnetic_order": "antiferromagnetic", "kind_of_order_is_decided_in_this_method": true, "net_moment_μB_per_formula_unit": 0.0, "site_moments_μB": {"Gd": [6.92, -6.92], "Co": [1.01, -1.01]}, "list_of_orders": [{"order": "the ground state's order (spins opposed in none of the Co–Co pairs at 2.56 Å, all at 3.43 Å, all at 4.75 Å, none at 4.79 Å, all of the Gd–Gd pairs at 3.74 Å and none at 3.76 Å)", "energy_meV_per_magnetic_atom": -14.0}, {"order": "spins opposed in none of the Co–Co pairs at 2.56 Å, all at 3.43 Å, none at 4.75 Å, none at 4.79 Å, none of the Gd–Gd pairs at 3.74 Å and none at 3.76 Å", "energy_meV_per_magnetic_atom": -2.0}, {"order": "spins opposed in none of the Co–Co pairs at 2.56 Å, none at 3.43 Å, none at 4.75 Å, none at 4.79 Å, none of the Gd–Gd pairs at 3.74 Å and all at 3.76 Å", "energy_meV_per_magnetic_atom": -0.5}, {"order": "parallel spins", "energy_meV_per_magnetic_atom": 0}, {"order": "Co opposed to Gd", "energy_meV_per_magnetic_atom": 0.9}, {"order": "spins opposed in all of the Co–Co pairs at 2.56 Å, none at 3.43 Å, none at 4.75 Å, all at 4.79 Å, none of the Gd–Gd pairs at 3.74 Å and all at 3.76 Å (0.7 μB on Co)", "energy_meV_per_magnetic_atom": 6.4}]}, "ground_state": {"method": "r²SCAN", "program": "dft", "energy_above_hull_meV_per_atom": 19}, "notes_on_the_results": {"notes": ["By their coarse meshes of k-points, the list's energies can be several meV off.", "The crystal lies 19 meV per atom above another structure of this formula, one built by analogy in space group I4/mmm.", "Co spins are parallel out to 2.55 Å, and opposed in all of the Co–Co pairs at 3.42 Å and in all at 4.27 Å. Gd spins are opposed in all of the Gd–Gd pairs at 3.42 Å and in all at 3.73 Å.", "This is the lowest state found from 51 collinear starts. The list's distances and energies, per Gd or Co atom, are from rougher runs with fewer k-points, on the structure relaxed from parallel spins. With the two compared states relaxed and with the full k-points, this state lies 14.7 meV per Gd or Co atom below parallel spins. The list leaves out further states, from −0.2 up."]}}